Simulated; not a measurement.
{"formula": "LiSr3In2", "space_group": "P-3m1", "property": "Bader charges", "method": {"name": "r²SCAN, with Bader's analysis of the density", "program": "our DFT code", "known_error": "In our tests on over 100 crystals, our DFT code's and VASP's mean charges of an element differed by 0.01 e in the median, and by about 0.3 e at most, in perchlorates, where our DFT code's match a calculation with all the electrons."}, "notes": ["Sites are numbered by element in the order of the structure's list, and are given only where an element's atoms differ by 0.05 e or more.", "A Bader charge is not an oxidation state: in a salt it's usually smaller, and in an alloy it also counts how the atoms share the space.", "Our own script averages the atoms' charges, and gives any maximum of the density on a bond between two like atoms of a non-metal or metalloid to those atoms.", "Electrons between the atoms, as in an electride, count as an atom's unless the density has a maximum there."], "caution": "The crystal's structure or ground state is in some doubt; see the notes after the results.", "values": {"mean_charges_e": {"Li": 0.82, "Sr": 1.23, "In": -2.25}, "charges_of_unlike_sites_e": {"Sr1": 1.22, "Sr2": 1.26, "Sr3": 1.2, "In1": -3.17, "In2": -1.24, "In3": -2.3}, "mean_basin_volumes_Å3": {"Li": 5.4, "Sr": 24.1, "In": 63.8}}, "structure": {"cell": {"a": 5.783, "c": 14.183}, "sites": [["Li", "2d", "1/3", "2/3", 0.169], ["Sr", "2c", 0, 0, 0.2539], ["Sr", "2d", "1/3", "2/3", 0.4215], ["Sr", "2d", "1/3", "2/3", 0.9182], ["In", "1a", 0, 0, 0], ["In", "1b", 0, 0, 0.5], ["In", "2d", "1/3", "2/3", 0.6722]], "relaxed_in": "r²SCAN", "starting_structure": "a calculated one from the Alexandria database"}, "ground_state": {"method": "r²SCAN", "program": "our DFT code", "energy_above_hull_meV_per_atom": 15, "magnetic_order": "ferrimagnetic", "kind_of_order_is_decided_in_this_method": false}, "notes_on_the_results": {"notes": ["The remaining notes are on the crystal's structure and ground state.", "The magnetic order is undecided, since the lowest states are too close to rank with confidence. DFT often gives a metal weak moments that the real one lacks, so this one's may not be real."]}, "run_times": {"this_property": ["Our DFT code, r²SCAN single point with Bader charges (12 atoms, 243 k-points, spin-polarised): 78 s on 16 vCPUs (Intel Xeon)."]}}